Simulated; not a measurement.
{"series": "Guests in θ-TaN, on the N site", "what_changes": "the guest", "about": "These values are gathered from the members' own records, and the series may have further members that aren't given here. A pair of members is compared in the methods that have both. The methods disagree on it if two put it in opposite orders, each by more than any stated margin, and it's otherwise too close to tell if one is within that margin. Signs are counted likewise. A percentage is null where the mean size is within the margin. Agreement between methods doesn't show that they're right.", "quantities": [{"quantity": "the solution energy from the guest's element, with the replaced atom going to its own pure element, in eV", "methods_and_checks": ["Calculated in the DFT code at 0 K, at r²SCAN's structures, which began from a learned potential's search. The other methods are single points. These solution energies haven't been checked against measurements."], "members": [{"member": "Be", "note": "Its own record lists a doubt.", "r²SCAN": 6.62, "PBEsol": 6.41, "RPBE": 5.45, "optB86b-vdW": 6.34}, {"member": "Al", "note": "Its own record lists a doubt.", "r²SCAN": 9.92, "PBEsol": 9.71, "RPBE": 8.61, "optB86b-vdW": 9.53}, {"member": "Si", "note": "Its own record lists a doubt.", "r²SCAN": 6.22, "PBEsol": 6.05, "RPBE": 5.13, "optB86b-vdW": 6.07}, {"member": "Mn", "r²SCAN": 8.39, "PBEsol": 7.97, "RPBE": 7.1, "optB86b-vdW": 7.86}, {"member": "Fe", "note": "Its own record lists a doubt.", "r²SCAN": 9.74, "PBEsol": 9.05, "RPBE": 8.25, "optB86b-vdW": 8.94}, {"member": "Co", "r²SCAN": 8.51, "PBEsol": 8.03, "RPBE": 7.21, "optB86b-vdW": 7.91}, {"member": "Ni", "note": "Its own record lists a doubt.", "r²SCAN": 8.13, "PBEsol": 7.83, "RPBE": 6.99, "optB86b-vdW": 7.73}, {"member": "Cu", "note": "Its own record lists a doubt.", "r²SCAN": 9.05, "PBEsol": 8.81, "RPBE": 7.98, "optB86b-vdW": 8.74}, {"member": "Zn", "note": "Its own record lists a doubt.", "r²SCAN": 9.58, "PBEsol": 9.3, "RPBE": 8.53, "optB86b-vdW": 9.26}, {"member": "Ga", "note": "Its own record lists a doubt.", "r²SCAN": 8.61, "PBEsol": 8.43, "RPBE": 7.64, "optB86b-vdW": 8.41}, {"member": "Ge", "note": "Its own record lists a doubt.", "r²SCAN": 7.09, "PBEsol": 6.91, "RPBE": 6.15, "optB86b-vdW": 6.92}, {"member": "Ru", "note": "Its own record lists a doubt.", "r²SCAN": 11.1, "PBEsol": 11.08, "RPBE": 9.84, "optB86b-vdW": 10.87}, {"member": "Rh", "r²SCAN": 9.66, "PBEsol": 9.67, "RPBE": 8.55, "optB86b-vdW": 9.48}, {"member": "Pd", "r²SCAN": 10.31, "PBEsol": 10.09, "RPBE": 9.14, "optB86b-vdW": 9.97}, {"member": "Ag", "note": "Its own record lists a doubt.", "r²SCAN": 12.88, "PBEsol": 12.4, "RPBE": 11.56, "optB86b-vdW": 12.33}, {"member": "Cd", "note": "Its own record lists a doubt.", "r²SCAN": 14.03, "PBEsol": 13.56, "RPBE": 12.77, "optB86b-vdW": 13.49}, {"member": "In", "note": "Its own record lists a doubt.", "r²SCAN": 13.85, "PBEsol": 13.44, "RPBE": 12.62, "optB86b-vdW": 13.38}, {"member": "Sn", "note": "Its own record lists a doubt.", "r²SCAN": 12.51, "PBEsol": 12.19, "RPBE": 11.26, "optB86b-vdW": 12.12}, {"member": "Sb", "r²SCAN": 11.37, "PBEsol": 11.05, "RPBE": 10.17, "optB86b-vdW": 11.03}, {"member": "Os", "note": "Its own record lists a doubt.", "r²SCAN": 12.22, "PBEsol": 12.23, "RPBE": 10.87, "optB86b-vdW": 11.95}, {"member": "Ir", "r²SCAN": 10.45, "PBEsol": 10.52, "RPBE": 9.25, "optB86b-vdW": 10.26}, {"member": "Pt", "r²SCAN": 10.27, "PBEsol": 10.2, "RPBE": 9.06, "optB86b-vdW": 10.02}, {"member": "Au", "note": "Its own record lists a doubt.", "r²SCAN": 12.23, "PBEsol": 11.92, "RPBE": 10.9, "optB86b-vdW": 11.81}, {"member": "Bi", "r²SCAN": 14.16, "PBEsol": 13.75, "RPBE": 12.89, "optB86b-vdW": 13.71}], "agreement": {"margin": 0.05, "PBEsol against r²SCAN": {"on_each_member's_sign": {"agree": 24, "disagree": 0}, "on_each_pair's_order": {"agree": 269, "disagree": 2, "too_close_to_tell": 5}, "mean_difference": -0.262, "mean_absolute_difference_as_percent_of_the_mean_size": 2.6, "mean_absolute_difference_in_changes_between_members_as_percent_of_their_mean_size": 8.0}, "RPBE against r²SCAN": {"on_each_member's_sign": {"agree": 24, "disagree": 0}, "on_each_pair's_order": {"agree": 271, "disagree": 2, "too_close_to_tell": 3}, "mean_difference": -1.21, "mean_absolute_difference_as_percent_of_the_mean_size": 11.7, "mean_absolute_difference_in_changes_between_members_as_percent_of_their_mean_size": 5.4}, "optB86b-vdW against r²SCAN": {"on_each_member's_sign": {"agree": 24, "disagree": 0}, "on_each_pair's_order": {"agree": 270, "disagree": 2, "too_close_to_tell": 4}, "mean_difference": -0.365, "mean_absolute_difference_as_percent_of_the_mean_size": 3.6, "mean_absolute_difference_in_changes_between_members_as_percent_of_their_mean_size": 6.8}}}, {"quantity": "the migration barrier of the guest and a vacancy as a pair, along the easiest direction, in eV", "methods_and_checks": ["Calculated in the DFT code at 0 K, at r²SCAN's structures, which began from a learned potential's search. The other methods are single points. In compounds, activation energies were on average 51% off the measured ones, and 9 of 10 were too high. That misses our mark for the values."], "members": [{"member": "Be", "note": "Its own record lists a doubt.", "r²SCAN": 3.87, "PBEsol": 3.49, "RPBE": 3.41, "optB86b-vdW": 3.51}, {"member": "Al", "note": "A host atom's hop limits the path, and atoms can take wrong sites well under its top. Cycles with two host atoms on wrong sites weren't tried, so the barrier is an upper bound. Its own record lists a doubt.", "r²SCAN": 4.19, "PBEsol": 3.72, "RPBE": 3.68, "optB86b-vdW": 3.76}, {"member": "Si", "note": "Its own record lists a doubt.", "r²SCAN": 4.67, "PBEsol": 4.14, "RPBE": 4.12, "optB86b-vdW": 4.21}, {"member": "Mn", "r²SCAN": 4.22, "PBEsol": 3.73, "RPBE": 3.69, "optB86b-vdW": 3.77}, {"member": "Fe", "note": "Its own record lists a doubt.", "r²SCAN": 4.37, "PBEsol": 3.89, "RPBE": 3.82, "optB86b-vdW": 3.93}, {"member": "Co", "note": "Its own record lists a doubt.", "r²SCAN": 4.0, "PBEsol": 3.38, "RPBE": 3.4, "optB86b-vdW": 3.42}, {"member": "Ni", "note": "Its own record lists a doubt.", "r²SCAN": 3.37, "PBEsol": 2.91, "RPBE": 2.89, "optB86b-vdW": 2.94}, {"member": "Cu", "note": "Its own record lists a doubt.", "r²SCAN": 3.42, "PBEsol": 2.99, "RPBE": 2.95, "optB86b-vdW": 3.03}, {"member": "Zn", "note": "Its own record lists a doubt.", "r²SCAN": 3.72, "PBEsol": 3.3, "RPBE": 3.27, "optB86b-vdW": 3.34}, {"member": "Ga", "note": "Its own record lists a doubt.", "r²SCAN": 4.27, "PBEsol": 3.79, "RPBE": 3.76, "optB86b-vdW": 3.82}, {"member": "Ge", "note": "Its own record lists a doubt.", "r²SCAN": 4.79, "PBEsol": 4.27, "RPBE": 4.18, "optB86b-vdW": 4.3}, {"member": "Ru", "note": "Its own record lists a doubt.", "r²SCAN": 4.24, "PBEsol": 3.77, "RPBE": 3.69, "optB86b-vdW": 3.81}, {"member": "Rh", "r²SCAN": 4.24, "PBEsol": 3.82, "RPBE": 3.73, "optB86b-vdW": 3.84}, {"member": "Pd", "note": "Its own record lists a doubt.", "r²SCAN": 4.07, "PBEsol": 3.59, "RPBE": 3.59, "optB86b-vdW": 3.68}, {"member": "Ag", "note": "A host atom's hop limits the path, and atoms can take wrong sites well under its top. Cycles with two host atoms on wrong sites weren't tried, so the barrier is an upper bound. Its own record lists a doubt.", "r²SCAN": 3.97, "PBEsol": 3.49, "RPBE": 3.52, "optB86b-vdW": 3.59}, {"member": "Cd", "note": "Its own record lists a doubt.", "r²SCAN": 3.88, "PBEsol": 3.41, "RPBE": 3.46, "optB86b-vdW": 3.51}, {"member": "In", "note": "Its own record lists a doubt.", "r²SCAN": 4.26, "PBEsol": 3.86, "RPBE": 3.8, "optB86b-vdW": 3.89}, {"member": "Sn", "note": "Its own record lists a doubt.", "r²SCAN": 4.74, "PBEsol": 4.34, "RPBE": 4.19, "optB86b-vdW": 4.34}, {"member": "Sb", "note": "Its own record lists a doubt.", "r²SCAN": 4.68, "PBEsol": 4.47, "RPBE": 4.25, "optB86b-vdW": 4.39}, {"member": "Os", "note": "Its own record lists a doubt.", "r²SCAN": 4.17, "PBEsol": 3.72, "RPBE": 3.64, "optB86b-vdW": 3.77}, {"member": "Ir", "r²SCAN": 4.12, "PBEsol": 3.71, "RPBE": 3.62, "optB86b-vdW": 3.74}, {"member": "Pt", "note": "A host atom's hop limits the path, and atoms can take wrong sites well under its top. Cycles with two host atoms on wrong sites weren't tried, so the barrier is an upper bound. Its own record lists a doubt.", "r²SCAN": 4.47, "PBEsol": 4.09, "RPBE": 4.0, "optB86b-vdW": 4.16}, {"member": "Au", "note": "Its own record lists a doubt.", "r²SCAN": 4.43, "PBEsol": 3.98, "RPBE": 3.95, "optB86b-vdW": 4.07}, {"member": "Bi", "note": "Its own record lists a doubt.", "r²SCAN": 4.7, "PBEsol": 4.26, "RPBE": 4.13, "optB86b-vdW": 4.26}], "agreement": {"margin": 0.05, "PBEsol against r²SCAN": {"on_each_member's_sign": {"agree": 24, "disagree": 0}, "on_each_pair's_order": {"agree": 239, "disagree": 3, "too_close_to_tell": 34}, "mean_difference": -0.448, "mean_absolute_difference_as_percent_of_the_mean_size": 10.6, "mean_absolute_difference_in_changes_between_members_as_percent_of_their_mean_size": 17.1}, "RPBE against r²SCAN": {"on_each_member's_sign": {"agree": 24, "disagree": 0}, "on_each_pair's_order": {"agree": 242, "disagree": 3, "too_close_to_tell": 31}, "mean_difference": -0.505, "mean_absolute_difference_as_percent_of_the_mean_size": 12.0, "mean_absolute_difference_in_changes_between_members_as_percent_of_their_mean_size": 13.7}, "optB86b-vdW against r²SCAN": {"on_each_member's_sign": {"agree": 24, "disagree": 0}, "on_each_pair's_order": {"agree": 239, "disagree": 3, "too_close_to_tell": 34}, "mean_difference": -0.408, "mean_absolute_difference_as_percent_of_the_mean_size": 9.7, "mean_absolute_difference_in_changes_between_members_as_percent_of_their_mean_size": 14.7}}}, {"quantity": "the activation energy at a fixed concentration of vacancies, in eV", "methods_and_checks": ["Calculated in the DFT code at 0 K, at r²SCAN's structures, which began from a learned potential's search. The other methods are single points. In compounds, activation energies were on average 51% off the measured ones, and 9 of 10 were too high. That misses our mark for the values."], "members": [{"member": "Be", "note": "Its own record lists a doubt.", "r²SCAN": 3.03, "PBEsol": 2.77, "RPBE": 2.67, "optB86b-vdW": 2.77}, {"member": "Al", "note": "A host atom's hop limits the path, and atoms can take wrong sites well under its top. Cycles with two host atoms on wrong sites weren't tried, so the barrier is an upper bound. Its own record lists a doubt.", "r²SCAN": 3.32, "PBEsol": 2.97, "RPBE": 2.92, "optB86b-vdW": 3.0}, {"member": "Si", "note": "Its own record lists a doubt.", "r²SCAN": 4.08, "PBEsol": 3.65, "RPBE": 3.64, "optB86b-vdW": 3.72}, {"member": "Mn", "r²SCAN": 3.3, "PBEsol": 2.9, "RPBE": 2.8, "optB86b-vdW": 2.91}, {"member": "Fe", "note": "Its own record lists a doubt.", "r²SCAN": 1.71, "PBEsol": 1.41, "RPBE": 1.34, "optB86b-vdW": 1.48}, {"member": "Co", "note": "Its own record lists a doubt.", "r²SCAN": 2.29, "PBEsol": 1.93, "RPBE": 1.92, "optB86b-vdW": 2.01}, {"member": "Ni", "note": "Its own record lists a doubt.", "r²SCAN": 2.19, "PBEsol": 1.9, "RPBE": 1.85, "optB86b-vdW": 1.95}, {"member": "Cu", "note": "Its own record lists a doubt.", "r²SCAN": 2.53, "PBEsol": 2.16, "RPBE": 2.12, "optB86b-vdW": 2.2}, {"member": "Zn", "note": "Its own record lists a doubt.", "r²SCAN": 2.81, "PBEsol": 2.49, "RPBE": 2.45, "optB86b-vdW": 2.53}, {"member": "Ga", "note": "Its own record lists a doubt.", "r²SCAN": 3.39, "PBEsol": 3.02, "RPBE": 2.98, "optB86b-vdW": 3.04}, {"member": "Ge", "note": "Its own record lists a doubt.", "r²SCAN": 4.19, "PBEsol": 3.78, "RPBE": 3.69, "optB86b-vdW": 3.8}, {"member": "Ru", "note": "Its own record lists a doubt.", "r²SCAN": 1.78, "PBEsol": 1.48, "RPBE": 1.47, "optB86b-vdW": 1.56}, {"member": "Rh", "r²SCAN": 3.08, "PBEsol": 2.75, "RPBE": 2.66, "optB86b-vdW": 2.82}, {"member": "Pd", "note": "Its own record lists a doubt.", "r²SCAN": 3.13, "PBEsol": 2.73, "RPBE": 2.67, "optB86b-vdW": 2.8}, {"member": "Ag", "note": "A host atom's hop limits the path, and atoms can take wrong sites well under its top. Cycles with two host atoms on wrong sites weren't tried, so the barrier is an upper bound. Its own record lists a doubt.", "r²SCAN": 2.84, "PBEsol": 2.51, "RPBE": 2.48, "optB86b-vdW": 2.56}, {"member": "Cd", "note": "Its own record lists a doubt.", "r²SCAN": 2.98, "PBEsol": 2.59, "RPBE": 2.56, "optB86b-vdW": 2.63}, {"member": "In", "note": "Its own record lists a doubt.", "r²SCAN": 3.26, "PBEsol": 2.96, "RPBE": 2.9, "optB86b-vdW": 2.98}, {"member": "Sn", "note": "Its own record lists a doubt.", "r²SCAN": 3.98, "PBEsol": 3.69, "RPBE": 3.55, "optB86b-vdW": 3.69}, {"member": "Sb", "note": "Its own record lists a doubt.", "r²SCAN": 4.17, "PBEsol": 4.01, "RPBE": 3.79, "optB86b-vdW": 3.95}, {"member": "Os", "note": "Its own record lists a doubt.", "r²SCAN": 1.57, "PBEsol": 1.31, "RPBE": 1.3, "optB86b-vdW": 1.39}, {"member": "Ir", "r²SCAN": 2.71, "PBEsol": 2.41, "RPBE": 2.34, "optB86b-vdW": 2.48}, {"member": "Pt", "note": "A host atom's hop limits the path, and atoms can take wrong sites well under its top. Cycles with two host atoms on wrong sites weren't tried, so the barrier is an upper bound. Its own record lists a doubt.", "r²SCAN": 3.35, "PBEsol": 3.04, "RPBE": 2.91, "optB86b-vdW": 3.08}, {"member": "Au", "note": "Its own record lists a doubt.", "r²SCAN": 3.23, "PBEsol": 2.87, "RPBE": 2.84, "optB86b-vdW": 2.93}, {"member": "Bi", "note": "Its own record lists a doubt.", "r²SCAN": 4.13, "PBEsol": 3.73, "RPBE": 3.61, "optB86b-vdW": 3.74}], "agreement": {"margin": 0.05, "PBEsol against r²SCAN": {"on_each_member's_sign": {"agree": 24, "disagree": 0}, "on_each_pair's_order": {"agree": 255, "disagree": 0, "too_close_to_tell": 21}, "mean_difference": -0.333, "mean_absolute_difference_as_percent_of_the_mean_size": 10.9, "mean_absolute_difference_in_changes_between_members_as_percent_of_their_mean_size": 7.8}, "RPBE against r²SCAN": {"on_each_member's_sign": {"agree": 24, "disagree": 0}, "on_each_pair's_order": {"agree": 257, "disagree": 0, "too_close_to_tell": 19}, "mean_difference": -0.4, "mean_absolute_difference_as_percent_of_the_mean_size": 13.1, "mean_absolute_difference_in_changes_between_members_as_percent_of_their_mean_size": 7.7}, "optB86b-vdW against r²SCAN": {"on_each_member's_sign": {"agree": 24, "disagree": 0}, "on_each_pair's_order": {"agree": 256, "disagree": 0, "too_close_to_tell": 20}, "mean_difference": -0.293, "mean_absolute_difference_as_percent_of_the_mean_size": 9.6, "mean_absolute_difference_in_changes_between_members_as_percent_of_their_mean_size": 7.8}}}, {"quantity": "the binding energy of the lowest pair of the guest and a vacancy, positive where they attract, in eV", "methods_and_checks": ["Calculated in the DFT code at 0 K, at r²SCAN's structures, which began from a learned potential's search. The other methods are single points. In compounds, activation energies were on average 51% off the measured ones, and 9 of 10 were too high. That misses our mark for the values."], "members": [{"member": "Be", "note": "Its own record lists a doubt.", "r²SCAN": 0.83, "PBEsol": 0.72, "RPBE": 0.74, "optB86b-vdW": 0.73}, {"member": "Al", "note": "A host atom's hop limits the path, and atoms can take wrong sites well under its top. Cycles with two host atoms on wrong sites weren't tried, so the barrier is an upper bound. Its own record lists a doubt.", "r²SCAN": 0.86, "PBEsol": 0.75, "RPBE": 0.76, "optB86b-vdW": 0.76}, {"member": "Si", "note": "Its own record lists a doubt.", "r²SCAN": 0.6, "PBEsol": 0.49, "RPBE": 0.49, "optB86b-vdW": 0.5}, {"member": "Mn", "r²SCAN": 0.93, "PBEsol": 0.84, "RPBE": 0.89, "optB86b-vdW": 0.87}, {"member": "Fe", "note": "Its own record lists a doubt.", "r²SCAN": 2.67, "PBEsol": 2.48, "RPBE": 2.48, "optB86b-vdW": 2.45}, {"member": "Co", "note": "Its own record lists a doubt.", "r²SCAN": 1.71, "PBEsol": 1.45, "RPBE": 1.48, "optB86b-vdW": 1.41}, {"member": "Ni", "note": "Its own record lists a doubt.", "r²SCAN": 1.18, "PBEsol": 1.01, "RPBE": 1.04, "optB86b-vdW": 0.99}, {"member": "Cu", "note": "Its own record lists a doubt.", "r²SCAN": 0.89, "PBEsol": 0.84, "RPBE": 0.83, "optB86b-vdW": 0.83}, {"member": "Zn", "note": "Its own record lists a doubt.", "r²SCAN": 0.91, "PBEsol": 0.81, "RPBE": 0.82, "optB86b-vdW": 0.81}, {"member": "Ga", "note": "Its own record lists a doubt.", "r²SCAN": 0.88, "PBEsol": 0.77, "RPBE": 0.78, "optB86b-vdW": 0.78}, {"member": "Ge", "note": "Its own record lists a doubt.", "r²SCAN": 0.6, "PBEsol": 0.49, "RPBE": 0.49, "optB86b-vdW": 0.5}, {"member": "Ru", "note": "Its own record lists a doubt.", "r²SCAN": 2.47, "PBEsol": 2.29, "RPBE": 2.23, "optB86b-vdW": 2.25}, {"member": "Rh", "r²SCAN": 1.16, "PBEsol": 1.07, "RPBE": 1.06, "optB86b-vdW": 1.02}, {"member": "Pd", "note": "Its own record lists a doubt.", "r²SCAN": 0.94, "PBEsol": 0.86, "RPBE": 0.92, "optB86b-vdW": 0.89}, {"member": "Ag", "note": "A host atom's hop limits the path, and atoms can take wrong sites well under its top. Cycles with two host atoms on wrong sites weren't tried, so the barrier is an upper bound. Its own record lists a doubt.", "r²SCAN": 1.13, "PBEsol": 0.99, "RPBE": 1.05, "optB86b-vdW": 1.03}, {"member": "Cd", "note": "Its own record lists a doubt.", "r²SCAN": 0.9, "PBEsol": 0.82, "RPBE": 0.9, "optB86b-vdW": 0.87}, {"member": "In", "note": "Its own record lists a doubt.", "r²SCAN": 1.01, "PBEsol": 0.9, "RPBE": 0.9, "optB86b-vdW": 0.9}, {"member": "Sn", "note": "Its own record lists a doubt.", "r²SCAN": 0.76, "PBEsol": 0.65, "RPBE": 0.64, "optB86b-vdW": 0.65}, {"member": "Sb", "note": "Its own record lists a doubt.", "r²SCAN": 0.5, "PBEsol": 0.46, "RPBE": 0.46, "optB86b-vdW": 0.45}, {"member": "Os", "note": "Its own record lists a doubt.", "r²SCAN": 2.6, "PBEsol": 2.41, "RPBE": 2.34, "optB86b-vdW": 2.38}, {"member": "Ir", "r²SCAN": 1.41, "PBEsol": 1.29, "RPBE": 1.28, "optB86b-vdW": 1.25}, {"member": "Pt", "note": "A host atom's hop limits the path, and atoms can take wrong sites well under its top. Cycles with two host atoms on wrong sites weren't tried, so the barrier is an upper bound. Its own record lists a doubt.", "r²SCAN": 1.12, "PBEsol": 1.06, "RPBE": 1.08, "optB86b-vdW": 1.08}, {"member": "Au", "note": "Its own record lists a doubt.", "r²SCAN": 1.2, "PBEsol": 1.11, "RPBE": 1.11, "optB86b-vdW": 1.14}, {"member": "Bi", "note": "Its own record lists a doubt.", "r²SCAN": 0.57, "PBEsol": 0.53, "RPBE": 0.53, "optB86b-vdW": 0.52}], "agreement": {"margin": 0.05, "PBEsol against r²SCAN": {"on_each_member's_sign": {"agree": 24, "disagree": 0}, "on_each_pair's_order": {"agree": 241, "disagree": 0, "too_close_to_tell": 35}, "mean_difference": -0.114, "mean_absolute_difference_as_percent_of_the_mean_size": 9.8, "mean_absolute_difference_in_changes_between_members_as_percent_of_their_mean_size": 9.2}, "RPBE against r²SCAN": {"on_each_member's_sign": {"agree": 24, "disagree": 0}, "on_each_pair's_order": {"agree": 239, "disagree": 0, "too_close_to_tell": 37}, "mean_difference": -0.105, "mean_absolute_difference_as_percent_of_the_mean_size": 9.1, "mean_absolute_difference_in_changes_between_members_as_percent_of_their_mean_size": 12.1}, "optB86b-vdW against r²SCAN": {"on_each_member's_sign": {"agree": 24, "disagree": 0}, "on_each_pair's_order": {"agree": 240, "disagree": 1, "too_close_to_tell": 35}, "mean_difference": -0.115, "mean_absolute_difference_as_percent_of_the_mean_size": 10.0, "mean_absolute_difference_in_changes_between_members_as_percent_of_their_mean_size": 12.3}}}]}